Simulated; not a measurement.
{"formula": "La2Pd4Ge3Sb", "space_group": "P-4m2", "property": "Mössbauer parameters", "of": {"nucleus": "121Sb"}, "method": {"name": "r²SCAN", "program": "dft", "known_error": "In our tests its isomer shifts missed 16 measured ones by 0.5 mm/s on average, and its quadrupole couplings missed 83 measured ones of various elements, three of them Sb's, by 10% in the median."}, "notes": ["The parameters are for atoms at rest. Velocities are for the γ ray of 37.13 keV. The coupling is eQVzz, for the ground level's tabulated quadrupole moment Q of −543 mb (Stone, IAEA, INDC(NDS)-0833, 2021).", "The isomer shift is against InSb, from the density at the nucleus by a straight line that is fitted to the measured shifts of 16 sites. In our tests that line put InSb itself at +0.47 mm/s, and not at zero. How well it ranks similar crystals hasn't been tested.", "Spin–orbit coupling is left out, which can move the gradients at and beside Sb. In our tests it moved some heavy elements' by next to nothing, and Bi's in Bi₂Se₃ by over half."], "structure": {"cell": {"a": 4.436, "c": 10.359}, "sites": [["La", "2g", 0, 0.5, 0.2402], ["Pd", "1a", 0, 0, 0], ["Pd", "1b", 0.5, 0.5, 0], ["Pd", "2g", 0, 0.5, 0.6383], ["Ge", "1c", 0.5, 0.5, 0.5], ["Ge", "2g", 0, 0.5, 0.8776], ["Sb", "1d", 0, 0, 0.5]], "relaxed_in": "r²SCAN", "starting_structure": "a calculated one from the Alexandria database"}, "values": {"sites": {"Sb": {"isomer_shift_mm_per_s": 0.52, "quadrupole_coupling_mm_per_s": 7.59, "Vzz_1e21_V_per_m2": -17.3, "asymmetry": 0, "Vzz_axis": "along c"}}}, "ground_state": {"method": "r²SCAN", "program": "dft", "energy_above_hull_meV_per_atom": 51, "magnetic_order": "none"}, "notes_on_the_results": {"notes": ["By Löwdin's projections, Sb's valence shell holds 1.55 s and 3.38 p electrons, of which the p orbital along the axis of Vzz holds 1.26 electrons, and the two across it 1.06 each on average. These counts move charge from anions to cations, so they compare only between sites with like neighbours, and to about 0.03 electron. In our tests such counts followed large changes of a gradient, but not always those of about 10%. In a few test crystals an s electron was worth about −19 mm/s of shift, and a p electron +1."]}, "run_times": {"this_property": ["r²SCAN single point with electric field gradients, 2 runs (10 atoms): 19 s (968 k-points) and 31 s (1,960 k-points) on 16 vCPUs (AMD EPYC).", "r²SCAN single point (10 atoms, 432 k-points): 48 s on 4 vCPUs (AMD EPYC).", "Together these used 17 vCPU-minutes."]}}